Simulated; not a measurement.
{"formula": "Ba2BiInSe5", "space_group": "Cmc2_1", "property": "relaxed structure and ground state", "method": {"name": "PBE", "program": "VASP 6.6.1", "in_general": "The crystal is relaxed with density functional theory in VASP, a plane-wave PAW code, using PBE, a GGA functional, with spin. DFT starts from a learned potential's guess (PET-MAD or PET-OMat) where that lies near the starting structure, and from the starting structure too where the guess goes far. A few collinear magnetic orders are tried wherever a moment survives, and the relaxation keeps the starting symmetry unless such an order lowers it. All this is at 0 K, for perfectly ordered crystals, without zero-point energy, spin–orbit coupling, a Hubbard U or long-range dispersion forces. VASP gives the energies, forces and stresses, and our own optimiser moves the atoms and the cell, with the stress corrected for the finite cutoff.", "caveats": ["Spin–orbit coupling, which is left out, may narrow or close this gap. In our tests on 266 insulators with bismuth, pooled over methods from PBE and r²SCAN to hybrids and G₀W₀, it took 0.45 eV off the gap in the median, and up to 1.7."]}, "values": {"volume_Å3_per_atom": 31.54, "density_g_per_cm3": 5.81, "formation_energy_eV_per_atom": -1.233, "band_gap_eV": 1.05, "least_direct_gap_eV": 1.23, "magnetic_order": "none"}, "structure": {"cell": {"a": 4.362, "b": 19.456, "c": 13.38}, "sites": [["Ba", "4a", 0, 0.1133, 0], ["Ba", "4a", 0, 0.1277, 0.3722], ["Bi", "4a", 0, 0.2165, 0.6604], ["In", "4a", 0, 0.4408, 0.2414], ["Se", "4a", 0, 0.0457, 0.6291], ["Se", "4a", 0, 0.2831, 0.0139], ["Se", "4a", 0, 0.3128, 0.3165], ["Se", "4a", 0, 0.3573, 0.6836], ["Se", "4a", 0, 0.4967, 0.9112]], "relaxed_in": "PBE", "starting_structure": "a measured one from the Crystallography Open Database", "before_relaxation": {"space_group": "Cmc2_1", "cell": {"a": 4.328, "b": 19.117, "c": 13.181}, "sites": [["Ba", "4a", 0, 0.1128, 0], ["Ba", "4a", 0, 0.1284, 0.3758], ["Bi", "4a", 0, 0.218, 0.6638], ["In", "4a", 0, 0.4408, 0.2426], ["Se", "4a", 0, 0.0444, 0.6325], ["Se", "4a", 0, 0.2837, 0.0185], ["Se", "4a", 0, 0.3123, 0.321], ["Se", "4a", 0, 0.3587, 0.6855], ["Se", "4a", 0, 0.4965, 0.9127]]}}, "measured": ["Measured at an unlisted temperature: a = 4.328 Å, b = 19.117 Å and c = 13.181 Å (Lin et al., Journal of Materials Chemistry, 2012; COD 7215114). The relaxed volume is 4.1% larger. In the measured cell, the relaxed fractional coordinates put every atom within 0.04 Å of its measured place."], "notes_on_the_results": {"notes": ["Relaxed Ba₂BiInSe₅: space group Cmc2_1, 18 atoms in the primitive cell, 31.54 Å³ per atom, 5.81 g/cm³", "Neighbours: Ba1 and Ba2 have 8 Se at 3.30 to 3.79 Å. Bi has 6 Se at 2.76 to 3.35 Å [BiSe₆ octahedron, uneven bonds, angles 84 to 96°]. In has 4 Se (1 at 2.58, 2 at 2.66 and 1 at 2.69 Å) [InSe₄ tetrahedron, angles 96 to 117°]. Se1 has 2 In at 2.66 Å (110° apart), 1 Bi at 3.35 Å and 2 Ba at 3.54 and 3.79 Å. Se2 has 2 Bi at 2.93 Å (96° apart) and 3 Ba (1 at 3.31 and 2 at 3.37 Å). Se3 has 1 In at 2.69 Å, 2 Bi at 3.07 Å and 3 Ba (2 at 3.59 and 1 at 3.68 Å). Se4 has 1 Bi at 2.76 Å and 4 Ba (2 at 3.33 and 2 at 3.35 Å). Se5 has 1 In at 2.58 Å and 4 Ba (2 at 3.30 and 2 at 3.36 Å). The shortest Bi–In distance is 3.91 Å.", "Formation energy: −1.233 eV per atom, from bcc Ba (space group Im-3m), rhombohedral Bi (space group R-3m), tetragonal In (space group I4/mmm) and trigonal Se (space group P3_121).", "Magnetism: no moments survive from a start with parallel spins.", "Band gap (PBE): 1.05 eV, indirect, from a point near k = (0.26, 0.98, 0) to Γ. The least direct gap is 1.23 eV, at Γ. Spin–orbit coupling, which is left out, may narrow or close this gap. In our tests on 266 insulators with bismuth, pooled over methods from PBE and r²SCAN to hybrids and G₀W₀, it took 0.45 eV off the gap in the median, and up to 1.7. Here k is in the reciprocal axes of the conventional cell."]}, "run_times": {"this_calculation": ["VASP, PBE single point, 2 runs (18 atoms): 2.0 min (40 k-points) and 25 min (10 k-points, spin-polarised, light settings) on 32 vCPUs (AMD EPYC).", "The learned potential PET-OMat, finite-difference Hessian to precondition DFT's relaxation (18 atoms): 11 s on 4 vCPUs (AMD EPYC).", "VASP, PBE relaxation (18 atoms, 10 k-points, 3 steps): 2.7 min on 32 vCPUs (AMD EPYC).", "VASP, PBE single point with band energies (18 atoms, 20 k-points, bands at 87 k-points): 7.9 min on 32 vCPUs (AMD EPYC).", "Together these used 20 vCPU-hours."]}}